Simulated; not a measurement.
{"material": "amorphous Sn₇₄In₁₅Zn₁₁ oxide", "family": "amorphous oxide semiconductors", "design": {"base": "Sn", "second": "In", "second_percent": 15, "third": "Zn", "third_percent": 11, "fourth": null, "fourth_percent": 0}, "nominal_atomic_percent": {"In": 5.33, "O": 64.48, "Sn": 26.29, "Zn": 3.91}, "method": "The learned potential PET-MAD-S 1.6 cooled 6 melts of about 100 atoms (starting temperature 3400 to 3800 K) at 75 to 250 K/ps, with its pressure corrected to DFT's, to 45% of their starting temperature, and then to 300 K in a few ps. r²SCAN+rVV10 then relaxed each glass's atoms and volume at 0 K. Springs kept the hot anions from pairing. So fast a quench leaves more disorder than a real glass has, and the composition may really crystallise or unmix. VASP then calculated the cells in r²SCAN+rVV10 at one k-point, without spin. A cell counts as relaxed if no force is over 0.15 eV/Å. A learned potential proposes how the ions follow a strain or a field, and directions in which it slides are pinned. That can leave one cell's modulus a fifth too high. The moduli are Voigt's averages, an upper bound. Neighbours are counted within 1.32 times the cation's usual distance to its three nearest anions, and their means are over the cations. The mean bond length averages each kind of bond's median. The formation energy is from the elements' crystals and molecules, whose runs had their own cutoff and k-meshes, with no correction. The electrons' responses are plain r²SCAN's. ε∞ is from our DFT code, by perturbation theory on a 3×3×3 mesh, with the cells as VASP had relaxed them. The ions' part of κ is VASP's, with Born charges from a finite field at one k-point. The spectrum is VASP's, of independent electrons on a 3×3×3 mesh, with the empty bands raised by HSE06's shift. Tauc's line is fitted where α is 30,000 to 200,000 per cm, and no gap is given where it ends well below the cells' lowest transitions. The index is at 633 nm, from our DFT code's ε∞, with that spectrum's dispersion.", "check_against_measurements": {"summary": "Against measurements on dense films and bulk glasses of oxides and oxynitrides, this method's mean error, and its root-mean-square error in a change, were: density 1% low and 5% (45 cases); Young's modulus 18% low and 21% (29 cases); index 1% high and 3% (34 cases); dielectric constant κ 3% low and 37% (76 cases); Tauc gap 13% low and 23% (31 cases, and 1 with no value). Over amorphous materials of all sorts, they were 1% high and 2% for 50 bond lengths, and 1% high and 13% for 53 coordination numbers. No formation energy or thermal conductivity was compared. Those cases had ε∞ from VASP's finite field at one k-point, so the index and κ with our DFT code's ε∞ haven't been compared with measurements.", "properties": {"density": {"bar": "met", "least_change_taken_as_resolved": "12%"}, "Young's modulus": {"bar": "missed, with an error in a change of 21% (23% among films), against a bar of 11% and 64% for predicting no change", "least_change_taken_as_resolved": "26%"}, "refractive index": {"bar": "missed, with an error in a change of 4.1% among films, against a bar of 3.5% and 19% for predicting no change", "least_change_taken_as_resolved": "7%"}, "dielectric constant κ": {"bar": "missed, with an error in a change of 37% (45% among films), against a bar of 15% and 90% for predicting no change", "least_change_taken_as_resolved": "57%"}, "mean bond length": {"bar": "missed, with an error in a change of 2.7% among films, against a bar of 2% and 22% for predicting no change", "least_change_taken_as_resolved": "4%"}, "mean coordination number": {"bar": "missed, with an error in a change of 13% (15% among films), against a bar of 10% and 69% for predicting no change", "least_change_taken_as_resolved": "17%"}}}, "density_g_per_cm3": {"mean": 6.571, "standard_error": 0.046, "cells": 6}, "youngs_modulus_gpa": {"mean": 123.269, "standard_error": 4.222, "cells": 6}, "refractive_index": {"mean": 2.153, "standard_error": 0.009, "cells": 4}, "static_dielectric_constant": {"mean": 16.719, "standard_error": 1.936, "cells": 4}, "mean_coordination": {"mean": 5.808, "standard_error": 0.05, "cells": 6}, "mean_bond_length_angstrom": {"mean": 2.078, "standard_error": 0.005, "cells": 6}, "formation_energy_ev_per_atom": {"mean": -1.735, "standard_error": 0.007, "cells": 6}, "reuss_lower_bound_on_youngs_modulus_gpa": 108.065, "neighbours": {"In": {"O": {"number": 5.812, "median_distance_angstrom": 2.154}}, "O": {"In": {"number": 0.479, "median_distance_angstrom": 2.154}, "Sn": {"number": 2.418, "median_distance_angstrom": 2.069}, "Zn": {"number": 0.307, "median_distance_angstrom": 2.03}}, "Sn": {"O": {"number": 5.937, "median_distance_angstrom": 2.069}}, "Zn": {"O": {"number": 4.958, "median_distance_angstrom": 2.03}}}, "notes_on_the_results": {"remarks": ["1 of the 6 melts showed Bragg peaks at first, and ended amorphous only when cooled again, faster.", "HSE06's highest filled and lowest empty levels at Γ, which may be a defect's, lie 2.15, 1.90, 2.15, 2.08 eV apart in the cells. It puts the six levels on each side of the gap 1.14 eV further apart, on average, than r²SCAN does.", "No Tauc gap is given, since the fitted line ends below the cells' lowest transitions.", "The cells' own indices are 2.154, 2.142, 2.179, 2.137, and those cells' mean density is 6.545 g/cm³."]}, "run_times": ["melt and quench on the learned potential PET-MAD-S 1.6, 6 runs (99 to 101 atoms): 7,591 to 13,020 s each on 4 vCPUs (AMD EPYC, Intel Xeon).", "r²SCAN response to a field in our DFT code, 4 runs (99 to 101 atoms): 28 to 34 s each on one H100."]}